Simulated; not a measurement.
{"formula": "Cu2C3S3", "space_group": "P-1", "property": "Seebeck coefficient against doping and temperature", "of": {"carriers": "holes"}, "method": {"name": "Boltzmann equation at a constant relaxation time, on r²SCAN's bands with spin–orbit coupling", "program": "The DFT code and BoltzTraP2 26.3.1", "known_error": "In our tests on six undoped semimetals at 300 K, it had the wrong sign in four, and missed the measured coefficients by 9 to 177 μV/K. Our only test on a doped crystal whose bands overlap by over 0.1 eV in r²SCAN was Cu₃SbSe₄, which is really a semiconductor, and there it missed measured coefficients by up to 340 μV/K."}, "notes": ["BoltzTraP2 interpolated the bands from 640 k-points that symmetry leaves distinct, and misses further points near the edges by about 9 meV.", "Each mass is that of one parabolic band with as many holes and the same conductivity or Seebeck coefficient. Those are of the holes alone, and count the undoped crystal's own among them.", "The values without an axis are for grains of all orientations side by side. In so low a symmetry the axes are the conductivity's principal ones, which are found anew at each doping and temperature.", "While one sign of carrier conducts, the coefficient depends on how the relaxation time changes with energy, and not on its length. The second set of values has scattering in proportion to the density of states, which in doped crystals missed measurements by more, nearly always falling short, and sometimes had the wrong sign. Among undoped semimetals it had the measured sign in CoSi, NbP, NbAs and TaAs, but on r²SCAN's bands not in Fe₂VAl.", "Doping only moves the Fermi level in the static crystal's bands, which is crude at 10²¹ per cm³. Phonon drag and polarons are left out, and whether the crystal can be so doped or so heated isn't calculated.", "The remaining notes are on the crystal's structure and ground state.", "r²SCAN puts Cu's and Ag's filled d levels too high, so such a compound's gap is typically 0.6 to 1.1 eV too narrow, and can close."], "caution": "Some of these results are doubtful; see the notes after them.", "structure": {"cell": {"a": 3.879, "b": 8.238, "c": 8.32, "alpha": 63.41, "beta": 83.71, "gamma": 83.51}, "sites": [["Cu", "1a", 0, 0, 0], ["Cu", "1f", 0.5, 0, 0.5], ["Cu", "2i", 0.2029, 0.6294, 0.476], ["C", "2i", 0.3063, 0.5927, 0.0901], ["C", "2i", 0.3807, 0.6832, 0.9039], ["C", "2i", 0.4291, 0.4109, 0.1848], ["S", "2i", 0.0438, 0.7063, 0.1982], ["S", "2i", 0.2357, 0.9118, 0.7845], ["S", "2i", 0.3566, 0.2993, 0.4208]], "relaxed_in": "r²SCAN", "starting_structure": "a calculated one from the Open Quantum Materials Database"}, "values": {"net_doping_per_cm3": [1e+18, 1e+19, 1e+20, 1e+21], "seebeck_coefficient_microvolt_per_K": {"300 K": [-21, -21, -22, -13], "600 K": [-34, -34, -33, -17], "900 K": [-35, -35, -34, -17]}, "seebeck_coefficient_with_scattering_by_density_of_states_microvolt_per_K": {"300 K": [-20, -21, -23, -53], "600 K": [-39, -39, -42, -61], "900 K": [-49, -50, -51, -62]}, "seebeck_coefficient_by_axis_microvolt_per_K": {"best conducting": {"300 K": [-31, -31, -32, -36], "600 K": [-49, -49, -50, -46], "900 K": [-52, -52, -52, -43]}, "second": {"300 K": [-23, -23, -23, 2], "600 K": [-39, -38, -37, -4], "900 K": [-45, -45, -43, -14]}, "third": {"300 K": [35, 35, 34, 17], "600 K": [67, 66, 64, 44], "900 K": [90, 90, 88, 67]}}, "conductivity_over_relaxation_time_1e18_per_ohm_m_s": {"300 K": [60, 59, 57, 44], "600 K": [61, 61, 60, 50], "900 K": [65, 65, 64, 57]}, "conductivity_over_relaxation_time_by_axis_1e18_per_ohm_m_s": {"best conducting": {"300 K": [110, 110, 100, 65], "600 K": [110, 110, 110, 78], "900 K": [120, 120, 120, 94]}, "second": {"300 K": [49, 49, 47, 38], "600 K": [52, 52, 51, 44], "900 K": [59, 58, 57, 51]}, "third": {"300 K": [20, 20, 21, 29], "600 K": [20, 20, 21, 28], "900 K": [20, 20, 20, 27]}}, "undoped_seebeck_coefficient_microvolt_per_K": {"300 K": -21, "600 K": -34, "900 K": -35}, "undoped_seebeck_coefficient_with_scattering_by_density_of_states_microvolt_per_K": {"300 K": -20, "600 K": -39, "900 K": -49}, "undoped_seebeck_coefficient_by_axis_microvolt_per_K": {"best conducting": {"300 K": -31, "600 K": -49, "900 K": -52}, "second": {"300 K": -23, "600 K": -39, "900 K": -45}, "third": {"300 K": 36, "600 K": 67, "900 K": 90}}, "undoped_conductivity_over_relaxation_time_1e18_per_ohm_m_s": {"300 K": 60, "600 K": 61, "900 K": 65}, "undoped_conductivity_over_relaxation_time_by_axis_1e18_per_ohm_m_s": {"best conducting": {"300 K": 110, "600 K": 110, "900 K": 120}, "second": {"300 K": 49, "600 K": 52, "900 K": 59}, "third": {"300 K": 20, "600 K": 20, "900 K": 20}}, "undoped_carriers_of_each_sign_per_cm3": {"300 K": 5e+20, "600 K": 5.9e+20, "900 K": 7.5e+20}, "fermi_level_below_the_valence_band_top_eV": {"300 K": [0.23, 0.23, 0.24, 0.34], "600 K": [0.23, 0.23, 0.24, 0.32], "900 K": [0.22, 0.22, 0.23, 0.31]}, "conductivity_mass_in_electron_masses": {"300 K": [0.98, 0.98, 1.0, 1.4], "600 K": [1.1, 1.1, 1.2, 1.5], "900 K": [1.3, 1.3, 1.4, 1.6]}, "seebeck_mass_in_electron_masses": {"300 K": [0.83, 0.83, 0.83, 1.4], "600 K": [1.1, 1.1, 1.1, 1.7], "900 K": [1.4, 1.4, 1.5, 1.8]}, "overlap_of_these_bands_eV": 0.47}, "ground_state": {"method": "r²SCAN", "program": "dft", "energy_above_hull_meV_per_atom": 176, "magnetic_order": "none"}, "notes_on_the_results": {"notes": ["The undoped crystal's own electrons and holes change the coefficient by 10 μV/K or more up to 10²¹ per cm³ at 300 K, up to 10²¹ at 600 K and up to 10²¹ at 900 K, and the second set's often at heavier doping and lower temperature too. Those values, of which some even have their sign reversed, hang on the overlap, and on giving electrons and holes the same relaxation time. r²SCAN can close a real gap. HSE06 gives these bands no gap.", "The bands have an overlap of 0.47 eV, against an overlap of 0.50 eV without spin–orbit coupling. A narrow gap or an overlap can change much with the method, and these results with it.", "Within 0.3 eV of their top, the valence bands have maxima at the zone-boundary point k = (0, 0.5, 0.5) (one valley). Here k is in the reciprocal axes of the conventional cell. Valleys with a barrier of under 15 meV between them count as one.", "If the real crystal has a gap, even HSE06 may leave it too narrow or closed, since the structure was relaxed without one, which can move the bonds that set it.", "The undoped values hang on the overlap, and the coefficient above all on the assumption that electrons and holes have the same relaxation time.", "No doping that was calculated gives the coefficient the carriers' own sign, so they have no power factor."]}, "run_times": {"this_property": ["r²SCAN+SOC single point with band energies, 4 runs (16 atoms, 240 k-points): from 6.7 min (bands at 101 k-points) to 11 min (bands at 271 k-points) on 16 vCPUs (AMD EPYC), summing to 34 min.", "BoltzTraP2, band interpolation and Boltzmann transport (16 atoms, 8 bands, 640 irreducible k-points): 10 s on 4 vCPUs (Intel Xeon).", "BoltzTraP2, band interpolation and search for valleys (16 atoms, 8 bands, 640 irreducible k-points): 7 s on 4 vCPUs (Intel Xeon).", "Together these used 9.2 vCPU-hours."]}}